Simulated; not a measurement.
{"formula": "CoSbS", "space_group": "Pmn2_1", "property": "band gap", "method": {"name": "HSE06, without phonons or spin–orbit coupling, but for the values that name the coupling", "program": "dft", "known_error": "In our tests on eight compounds of Cr, Fe, Co or Ni without moments, HSE06's gap was always wider than the measured one, by 0.5 to 2.3 eV, about as much as it lay above plain r²SCAN's."}, "notes": ["If this gap lies between the filled and the empty d levels of Co, HSE06 may overstate it, since in pyrite it sets such levels over 1 eV farther apart than GW does (Zhang and Jiang, 2021, Front. Chem. 9, 747972).", "HSE06's band edges were sought on its k-mesh, at points where the ground state's bands lie at or near their edges, and where its own levels pointed to a narrower gap. So a place that symmetry doesn't fix is usually taken from those bands, and is only rough.", "The change that spin–orbit coupling makes to the gap is from HSE06 made self-consistent with it.", "Coordinates of k are in the reciprocal axes of the conventional cell.", "The remaining notes are on the crystal's structure and ground state.", "A real form can lie above another if it is made at high pressure or temperature. DFT can also misrank two forms, as r²SCAN puts rutile above anatase, and hcp Co above bcc."], "caution": "The crystal's structure or ground state is in some doubt; see the notes after the results.", "values": {"band_gap_eV": 0.61, "gap_type": "indirect", "valence_top_at": "near k = (0, 0.33, 0)", "conduction_bottom_at": "zone-boundary point k = (0.5, 0, 0.5)", "least_direct_gap_eV": 1.13, "least_direct_gap_at": "Γ", "band_gap_with_spin_orbit_eV": 0.57, "least_direct_gap_with_spin_orbit_eV": 1.14}, "measured": ["Measured on CoSbS (Pbca): band gap 0.69 eV (thermal gap from high-temperature resistivity, Arrhenius fit of resistivity).", "Measured on CoSbS (pararammelsbergite type, Pbca): band gap 0.5 eV (thermal gap, from data above 600 K, resistivity vs temperature).", "Measured on CoSbS (Pbca): band gap 0.69 eV (undoped, from high-temperature resistivity, Arrhenius fit of resistivity).", "Measured on CoSbS (phase not stated): band gap 0.69 eV (from high-temperature resistivity, resistivity Arrhenius fit).", "Measured on CoSbS (Pbca): band gap 0.62 eV (single crystal, 10 K, absorption edge in optical conductivity)."], "structure": {"cell": {"a": 3.624, "b": 4.844, "c": 5.817}, "sites": [["Co", "2a", 0, 0.2199, 0], ["Sb", "2a", 0, 0.4638, 0.3736], ["S", "2a", 0, 0.0433, 0.6351]], "relaxed_in": "r²SCAN", "starting_structure": "a measured one from the Crystallography Open Database"}, "ground_state": {"method": "r²SCAN", "program": "dft", "energy_above_hull_meV_per_atom": 10, "band_gap_eV": 0.0, "band_gap_with_spin_orbit_eV": 0.0, "magnetic_order": "none"}, "notes_on_the_results": {"notes": ["The structure was relaxed as a metal's, since r²SCAN leaves it no gap.", "The remaining notes are on the crystal's structure and ground state.", "The crystal lies 10 meV per atom above another structure of this formula, a measured one (COD 9004094) in space group Pbca.", "The ground state's bands, in r²SCAN, touch or overlap only slightly, and that functional can close a real gap."]}, "run_times": {"this_property": ["HSE06 single point with band energies (6 atoms, 180 k-points, bands at 7 k-points): 26 s on 16 vCPUs (AMD EPYC).", "HSE06 single point (6 atoms, 180 k-points): 25 s on 16 vCPUs (AMD EPYC).", "HSE06+SOC single point with band energies (6 atoms, 180 k-points, bands at 2 k-points): 2.8 min on 16 vCPUs (AMD EPYC).", "Together these used 58 vCPU-minutes."]}}